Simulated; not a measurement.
{"formula": "CaAgCu2F8", "space_group": "I-4", "property": "refractive index and optical absorption", "method": {"name": "r²SCAN by independent particles, moved to HSE06's gap, without excitons, local fields, phonons or spin–orbit coupling", "program": "dft", "known_error": "We have no test on magnets, and in our tests on 54 other crystals with direct gaps over 1.2 eV, it missed the refractive index measured below the gap by 3% on average."}, "notes": ["HSE06 can hold up moments and open a false gap in a compound of more than divalent copper that is really a metal.", "The onsets share the error of HSE06's gap. In our tests on 44 magnetic insulators of 3d metals, HSE06 missed the measured gap, mostly an edge of absorption, by 0.7 eV on average, and was usually too wide.", "Coordinates of k are in the reciprocal axes of the conventional cell.", "The remaining notes are on the crystal's structure and ground state.", "r²SCAN can choose the wrong magnetic order, or give one to a crystal that really has none."], "caution": "Some of these results are doubtful; see the notes after them.", "values": {"refractive_index_at_long_wavelengths": 1.78, "electronic_permittivity": 3.19, "refractive_index_at_589_nm": 1.98, "refractive_index_at_589_nm_by_polarisation": {"across c": 2.1, "along c": 1.71}, "birefringence_at_long_wavelengths": 0.306, "birefringence_at_589_nm": 0.388, "abbe_number": null, "onset_of_direct_absorption_at_1_per_μm_eV": 2.39, "onset_above_band_gap_eV": 0.23, "onset_of_direct_absorption_at_10_per_μm_eV": 2.47, "direct_absorption_at_589_nm_per_μm": 0, "efficiency_of_an_ideal_solar_cell_0.5_μm_thick_by_direct_absorption_percent": 12.1}, "structure": {"cell": {"a": 5.407, "c": 10.424}, "sites": [["Ag", "2a", 0, 0, 0], ["Ca", "2c", 0, 0.5, 0.25], ["Cu", "2b", 0, 0, 0.5], ["Cu", "2d", 0, 0.5, 0.75], ["F", "8g", 0.1559, 0.2993, 0.4567], ["F", "8g", 0.1561, 0.7957, 0.7958]], "relaxed_in": "r²SCAN", "starting_structure": "a calculated one from the Alexandria database"}, "ground_state": {"method": "r²SCAN", "program": "dft", "energy_above_hull_meV_per_atom": 106, "magnetic_order": "ferrimagnetic"}, "notes_on_the_results": {"notes": ["Every transition is moved up by 2.20 eV, which makes the least direct gap 2.39 eV, as in HSE06. The band gap in HSE06 is 2.16 eV, and without a phonon or the flip of a spin nothing is absorbed between the two.", "The transition across r²SCAN's least direct gap, at the zone-boundary point k = (0.5, 0.5, 0), is forbidden or nearly so: its Kane energy 2|p|²/m is under 0.01 eV. No transition at that point up to 3.0 eV higher has a mean Kane energy of 1 eV. But absorption is strong just above that gap, so the transition across the least direct gap doesn't describe the edge.", "Up to 9 eV, the mean ε₂, smoothed by 0.1 eV, has 7 peaks, of which the lowest in energy and the most prominent are 1.8 at 2.6 eV, 3.2 at 3.2 eV, 1.4 at 5.3 eV and 1.3 at 8.2 eV.", "The mean index rises by 0.1798 from 656 to 486 nm, for an Abbe number of 5.5, which doesn't count, since the crystal absorbs at or near those wavelengths.", "Sunlight (AM1.5G) offers 11.3 mA/cm² above the band gap of 2.16 eV, of which a film 500 nm thick on a mirror, with no reflection at its front, absorbs 7.1 by direct transitions. With only the radiative loss of a perfect absorber with that gap, a film's efficiency would be 12.1%. That is as uncertain as the absorption near the edge.", "The shift exceeds the gap that it corrects, so the strength of the absorption near the edge is uncertain. Where that absorption is strong, the index is uncertain too, even at long wavelengths. In a magnet one shift for all transitions is crude, and those within an ion's own shell, which colour many such crystals, are missing.", "The remaining notes are on the crystal's structure and ground state.", "Without a U, the gap in r²SCAN of a compound with moments on an open d shell can be several times too narrow."]}, "run_times": {"this_property": ["HSE06 single point (12 atoms, 4×4×4 k-mesh, spin-polarised): 34 s on 16 vCPUs (AMD EPYC).", "r²SCAN single point with independent-particle optics (12 atoms, 256 k-points, 102 bands, k·p interpolation between the k-points, spin-polarised): 1.7 min on 4 vCPUs (AMD EPYC).", "r²SCAN single point with independent-particle optics (12 atoms, 256 k-points, 1 k-point for the optics, 20 empty bands, spin-polarised): 1.8 min on 4 vCPUs (AMD EPYC).", "Together these used 23 vCPU-minutes."]}}